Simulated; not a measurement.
{"formula": "Na3GdBr6", "space_group": "P2_1/c", "property": "band gap", "method": {"name": "HSE06, without phonons or spin–orbit coupling", "program": "dft", "known_error": "In our tests on ten ionic halides to which it gave 4 to 6 eV, HSE06 was 1.1 to 2.6 eV narrower than the measured band gap."}, "notes": ["HSE06 with spin–orbit coupling isn't set up here for magnets.", "Coordinates of k are in the reciprocal axes of the conventional cell.", "The remaining notes are on the crystal's structure and ground state.", "r²SCAN+rVV10 can choose the wrong magnetic order, or give one to a crystal that really has none."], "caution": "The crystal's structure or ground state is in some doubt; see the notes after the results.", "values": {"band_gap_eV": 5.28, "gap_type": "direct", "valence_top_at": "Γ", "conduction_bottom_at": "Γ", "least_direct_gap_eV": 5.28, "band_gap_with_spin_orbit_eV": null}, "structure": {"cell": {"a": 7.068, "b": 7.68, "c": 12.685, "beta": 122.8}, "sites": [["Na", "2a", 0, 0, 0], ["Na", "4e", 0.2037, 0.0966, 0.7426], ["Gd", "2d", 0.5, 0, 0.5], ["Br", "4e", 0.1029, 0.1793, 0.4282], ["Br", "4e", 0.2555, 0.6862, 0.4219], ["Br", "4e", 0.4072, 0.0593, 0.2558]], "relaxed_in": "r²SCAN+rVV10", "starting_structure": "a calculated one from the Materials Project"}, "ground_state": {"method": "r²SCAN+rVV10", "program": "dft", "energy_above_hull_meV_per_atom": 19, "band_gap_eV": 3.44, "magnetic_order": "ferromagnetic", "kind_of_order_is_decided_in_this_method": false}, "notes_on_the_results": {"notes": ["Both edges belong to the majority spin.", "The conduction bands are as low at the zone-boundary point k = (0.5, 0, 0), to within 0.01 eV.", "The remaining notes are on the crystal's structure and ground state.", "The magnetic order is undecided, since the lowest states are too close to rank with confidence. The spins lie 7.1 Å or more apart and hardly couple, so they would be paramagnetic at all but the lowest temperatures.", "The gap depends on the order: in r²SCAN+rVV10 and on the same k-points, another state, with opposed spins and no net moment, has a gap that is 0.05 eV wider."]}, "run_times": {"this_property": ["HSE06 single point with band energies (20 atoms, 12 k-points, bands at 6 k-points, spin-polarised): 58 s on 16 vCPUs (AMD EPYC)."]}}